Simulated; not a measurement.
{"formula": "KPO3", "space_group": "P2_1/c", "property": "doping limits", "method": {"name": "r²SCAN supercells of the charged native defects, at one k-point, corrected for their size, and set against HSE06's band edges", "program": "VASP 6.6.1, with our DFT code for the band edges and the permittivity, and pydefect 0.10.1 for the correction", "known_error": "Where two crystals' limits differed by 0.75 eV or more, the one with the lower value had reached the higher measured carrier density in 26 of 26 p-type pairs, mostly against three oxides, and 36 of 47 n-type ones, and in wide gaps the limits can be too hopeful by 0.7 eV or more."}, "notes": ["A limit is the Fermi level at which the first of these native defects costs nothing, and says nothing of whether a dopant dissolves or is shallow.", "The remaining notes are on the crystal's structure and ground state.", "The gap in r²SCAN is typically 20 to 30% too narrow, by our tests."], "caution": "Some of these results are doubtful; see the notes after them.", "structure": {"cell": {"a": 7.371, "b": 11.976, "c": 11.913, "beta": 114.96}, "sites": [["K", "4e", 0.0746, 0.1425, 0.4198], ["K", "4e", 0.2282, 0.082, 0.8784], ["K", "4e", 0.3056, 0.744, 0.9002], ["P", "4e", 0.2495, 0.171, 0.1769], ["P", "4e", 0.2825, 0.5715, 0.6541], ["P", "4e", 0.3914, 0.5549, 0.1638], ["O", "4e", 0.1037, 0.2379, 0.2045], ["O", "4e", 0.1526, 0.6617, 0.6644], ["O", "4e", 0.1614, 0.045, 0.1437], ["O", "4e", 0.2727, 0.5484, 0.0278], ["O", "4e", 0.2846, 0.5737, 0.2439], ["O", "4e", 0.3175, 0.2096, 0.0824], ["O", "4e", 0.36, 0.5768, 0.5576], ["O", "4e", 0.439, 0.1505, 0.3094], ["O", "4e", 0.4678, 0.5553, 0.79]], "relaxed_in": "r²SCAN", "starting_structure": "a measured one from the Crystallography Open Database"}, "values": {"host_band_gap_eV": 7.04, "p_type_limit_above_valence_band_eV": 1.23, "n_type_limit_below_conduction_band_eV": null, "growth_for_these_limits": "the best for each doping", "are_only_lower_bounds": true}, "ground_state": {"method": "r²SCAN", "program": "our DFT code", "energy_above_hull_meV_per_atom": 0, "magnetic_order": "none"}, "notes_on_the_results": {"notes": ["The limits are from vacancies of K, P and O; the vacancy of a whole P₃O₉ ion; interstitial K, P and O; the antisites O on K, O on P, K on O and P on O. Of the sites of O, only three were calculated. Net charges are in brackets, with any spin. With its electrons paired, each is taken at its usual charges, or, if it has none, at growing charges of both signs, up to one that is too great for it, and beyond 4 only as far as its ions' full charges lead. Unpaired electrons are tried where one of those states has a level for them. A listed state needn't be the defect's stable one anywhere in the gap, and at a high charge may include carriers that the host traps beside it. No molecular ion was calculated as an interstitial. The supercell has 120 atoms, and its images lie 11.9 Å apart. There, at one mean-value k-point, away from Γ, VASP relaxed 135 defect structures with PBEsol, and then, with r²SCAN, each defect's best at each charge that it held. A relaxation stops, often at its first step in the second functional, once it is predicted to gain under 4 meV more in the first or 8 meV in the second, and that gain is counted. One that runs out of steps may have up to 50 meV left. The size correction (after Kumagai and Oba) uses a static permittivity of 4.8 to 5.5 by axis.", "Aligned by the mean electrostatic potential, HSE06's valence-band top lies 0.84 eV below r²SCAN's, and its conduction-band bottom 0.29 eV above r²SCAN's, whose gap is 5.90 eV with the supercell's settings. The chemical potentials are bounded by the crystal's competing phases, calculated in our DFT code with r²SCAN at 0 K, and by O₂ at 1000 K and 1 bar, with free energies from CODATA and the NIST-JANAF tables. Any lower form of its own formula is ignored.", "p-type limit: 1.23 eV, counted from the valence-band top into the gap. With the Fermi level there, the O vacancy (2+) costs nothing. This is in the growth that favours p-type doping most, with chemical potentials, counted from the elements at 0 K, of −4.15 eV for K, −4.78 eV for P and −1.10 eV for O, in equilibrium with O₂ gas at 1000 K and 1 bar and solid K₂P₄O₁₁ from our own calculations.", "In that growth, with the Fermi level at the valence-band top, the formation energies, in the order in which the donors would pin it, are −2.45 eV for the O vacancy (2+), −1.71 eV for K on O (3+), −1.39 eV for the P₃O₉ vacancy (3+), −0.40 eV for interstitial K (+), 1.09 eV for K on O (2+, spin 1/2), 3.16 eV for P on O (3+), 1.20 eV for the O vacancy (+, spin 1/2), 2.77 eV for the P₃O₉ vacancy (2+, spin 1/2), 4.39 eV for P on O (2+, spin 1/2), 2.69 eV for K on O (+), 3.39 eV for O on K (+), 6.02 eV for P on O (+) and 6.84 eV for O on P (+, spin 1). For interstitial P (5+), a lower form of O on P (+, spin 1) and P on O (5+) there is only a rough estimate from PBEsol, by which each would pin the Fermi level later. Around the O vacancy (2+), one O atom nearby moves 2.5 Å, into the empty site (so that the vacancy is then on that atom's site), and then has 1 P at 1.46 Å, while 2 other O atoms move 1.4 to 1.5 Å towards the site.", "n-type limit: not settled, since a calculation gave no energy for the P vacancy (5−) and interstitial O (2−), which might pin first. The structures that did settle put it at 1.94 eV or more, counted from the conduction-band bottom into the gap. With the Fermi level at that value, the K vacancy (−) costs nothing. This is with chemical potentials, counted from the elements at 0 K, of −2.06 eV for K, 0.00 eV for P and −3.39 eV for O, in equilibrium with elemental P and solid K₅P₃O₁₀ (structure by analogy). The limit depends on how stable solid K₅P₃O₁₀ really is, for which only a predicted structure was used.", "In that growth, with the Fermi level at the conduction-band bottom, the formation energies, in the order in which the acceptors would pin it, are −1.94 eV for the K vacancy (−), −1.22 eV for P on O (−), −3.01 eV for O on K (3−), −0.26 eV for O on K (2−, spin 1/2), 6.02 eV for O on P (3−), 2.84 eV for K on O (−), 6.67 eV for O on P (2−, spin 1/2), 3.61 eV for O on K (−) and 10.23 eV for O on P (−). For a lower form of O on K (3−), a lower form of O on P (3−) and K on O (3−) there is only a rough estimate from PBEsol, by which each would pin the Fermi level later. Around the K vacancy (−), its 6 nearest O (at first 2.67 to 3.09 Å away) move by up to 0.4 Å outwards.", "HSE06 often falls short in a gap this wide. DD-RSH-CAM, a hybrid whose exact exchange follows the crystal's screening in r²SCAN, puts the band edges 10.4 eV apart, by our DFT code and without spin–orbit coupling. In oxides that is often 0.5 eV or more too wide. With its edges in place of HSE06's, the same defects would give a p-type limit of 3.57 eV. That can't be trusted across so large a difference, but the limits from HSE06 are probably too hopeful.", "O on K (3+), O on K (2+), O on P (3+), O on P (2+), P on O (7+) and P on O (6+) are left out, since each doesn't hold that charge here, and takes electrons from the valence band or from distant atoms. O on P (5−), O on P (4−), P on O (3−) and P on O (2−) are left out, since each doesn't hold that charge here, and gives electrons to the conduction band or to distant atoms. Whether a defect holds a charge was tested only in PBEsol or r²SCAN, so a state that is left out might be held with the Fermi level between r²SCAN's band edge and HSE06's. One of the runs for each of O on K (+), O on P (+, spin 1), O on P (3+), O on K (3−), O on P (3−) and O on P (5−) gave no usable energy, so a cheaper form may have been missed.", "A self-trapped hole in the perfect crystal, which isn't counted here, costs nothing with the Fermi level 1.29 eV above the valence-band top, so by this method it pins the Fermi level there first.", "Another form of this crystal is 5 meV per atom lower, so this one may be unstable to a distortion that this supercell can't hold."]}, "run_times": {"this_property": ["Our DFT code, r²SCAN single point (60 atoms, 12 k-points): 10 s on 16 vCPUs (Intel Xeon).", "Our DFT code, HSE06 single point with band energies (60 atoms, 6 k-points, bands at 1 k-point): 5.4 min on 32 vCPUs (AMD EPYC).", "Our DFT code, r²SCAN single point with band energies (60 atoms, 24 k-points, bands at 4 k-points): 31 s on 16 vCPUs (Intel Xeon).", "Our DFT code, r²SCAN DFPT Γ-point phonons, permittivity and Born charges with their ground state (60 atoms, 12 k-points, further k-points of its own for the field's response): 4.8 min on 16 vCPUs (Intel Xeon).", "pydefect, finite-size charge corrections, 146 runs: 2 to 4 s each on 4 vCPUs, summing to 6.2 min.", "Our DFT code, r²SCAN DFPT permittivity and Born charges with their ground state (60 atoms, 12 k-points, further k-points of its own for the field's response): 33 s on 16 vCPUs (Intel Xeon).", "Our DFT code, RPA@r²SCAN dielectric matrix at one q-point with its ground state (60 atoms, 2 k-points, 3,977 empty bands, 100 eV screening cutoff): 15 min on 16 vCPUs (Intel Xeon).", "Our DFT code, DD-RSH-CAM single point (60 atoms, 6 k-points): 2.7 min on 32 vCPUs (Intel Xeon).", "Our DFT code, DD-RSH-CAM's screened stand-in single point with band energies (60 atoms, 6 k-points, bands at 1 k-point): 4.0 min on 32 vCPUs (Intel Xeon).", "Its runs, timed or not, include those on the perfect crystal, and any on an element, but not those behind its hull of competing phases."]}}